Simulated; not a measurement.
{"material": "amorphous Zr₈₃Hf₁₀Al₇ oxide", "family": "amorphous high-κ oxides", "design": {"base": "Zr", "second": "Hf", "second_percent": 10, "third": "Al", "third_percent": 7, "fourth": null, "fourth_percent": 0, "nitrogen": 0}, "nominal_atomic_percent": {"Al": 2.36, "Hf": 3.37, "O": 66.27, "Zr": 27.99}, "method": "One cell of this glass, which learned potentials quenched from the melt and DFT then relaxed. One cell's values scatter about the glass's. Springs kept the hot anions from pairing. So fast a quench leaves more disorder than a real glass has, and the composition may really crystallise or unmix. VASP then calculated the cells in r²SCAN+rVV10 at one k-point, without spin. A cell counts as relaxed if no force is over 0.15 eV/Å. A learned potential proposes how the ions follow a strain or a field, and directions in which it slides are pinned. That can leave one cell's modulus a fifth too high. The moduli are Voigt's averages, an upper bound. Neighbours are counted within 1.32 times the cation's usual distance to its three nearest anions, and their means are over the cations. The mean bond length averages each kind of bond's median. The formation energy is from the elements' crystals and molecules, whose runs had their own cutoff and k-meshes, with no correction. The electrons' responses are plain r²SCAN's. The spectrum is of independent electrons on a finer mesh, with the empty bands raised by HSE06's shift. Tauc's line is fitted where α is 30,000 to 200,000 per cm, and no gap is given where it ends well below the cells' lowest transitions. The index is at 633 nm, from ε∞ in a finite field, with that spectrum's dispersion.", "check_against_measurements": {"summary": "Against measurements on dense films and bulk glasses of oxides and oxynitrides, this method's mean error, and its root-mean-square error in a change, were: density 1% low and 5% (45 cases); Young's modulus 18% low and 21% (29 cases); index 1% high and 3% (34 cases); dielectric constant κ 3% low and 37% (76 cases); Tauc gap 13% low and 23% (31 cases, and 1 with no value). Over amorphous materials of all sorts, they were 1% high and 2% for 50 bond lengths, and 1% high and 13% for 53 coordination numbers. No formation energy or thermal conductivity was compared.", "properties": {"density": {"bar": "met", "least_change_taken_as_resolved": "12%"}, "Young's modulus": {"bar": "missed, with an error in a change of 21% (23% among films), against a bar of 11% and 64% for predicting no change", "least_change_taken_as_resolved": "26%"}, "refractive index": {"bar": "missed, with an error in a change of 4.1% among films, against a bar of 3.5% and 19% for predicting no change", "least_change_taken_as_resolved": "7%"}, "dielectric constant κ": {"bar": "missed, with an error in a change of 37% (45% among films), against a bar of 15% and 90% for predicting no change", "least_change_taken_as_resolved": "57%"}, "Tauc gap": {"bar": "missed, with an error in a change of 23%, against a bar of 9% and 39% for predicting no change", "least_change_taken_as_resolved": "26%"}, "mean bond length": {"bar": "missed, with an error in a change of 2.7% among films, against a bar of 2% and 22% for predicting no change", "least_change_taken_as_resolved": "4%"}, "mean coordination number": {"bar": "missed, with an error in a change of 13% (15% among films), against a bar of 10% and 69% for predicting no change", "least_change_taken_as_resolved": "17%"}}}, "known_limit": "In the comparison with measurements, five of nine films with much La or Zr had a calculated κ of 1.6 to 1.8 times the measured one, though two of LaLuO₃ had a third too little. So a rise in κ that comes from adding either may not be real.", "atoms_in_the_cell": {"Al": 2, "Hf": 3, "O": 65, "Zr": 28}, "density_g_per_cm3": 5.595, "youngs_modulus_gpa": 130.233, "mean_coordination": 6.242, "mean_bond_length_angstrom": 2.11, "formation_energy_ev_per_atom": -3.635, "bulk_modulus_gpa": 134.884, "shear_modulus_gpa": 48.628, "failures": [], "structure_from_the_learned_potential": {"cubic_cell_side_angstrom": 10.744, "positions_angstrom": {"Al": [[7.873, 4.804, 3.895], [5.754, 5.658, 1.799]], "Hf": [[4.998, 4.499, 9.506], [3.497, 9.128, 8.55], [5.567, 9.743, 5.287]], "O": [[7.172, 4.754, 2.198], [9.413, 8.078, 5.267], [10.13, 1.637, 5.208], [1.245, 9.9, 4.708], [10.104, 9.783, 10.092], [1.483, 4.954, 2.43], [6.285, 10.367, 0.613], [7.536, 8.937, 9.015], [9.374, 1.127, 8.951], [9.136, 10.438, 3.61], [3.129, 5.448, 9.318], [9.382, 6.429, 0.033], [3.936, 2.782, 10.002], [1.114, 9.406, 1.937], [1.812, 7.255, 4.66], [4.17, 2.03, 5.544], [10.01, 7.361, 2.465], [0.199, 2.765, 3.108], [3.385, 7.41, 7.576], [6.278, 3.932, 8.003], [10.025, 9.442, 7.314], [3.748, 3.782, 7.662], [1.714, 1.504, 7.374], [9.425, 3.766, 1.077], [6.705, 0.935, 9.27], [3.867, 10.441, 4.254], [6.587, 4.601, 5.149], [1.239, 3.509, 0.111], [1.741, 9.313, 9.729], [6.549, 3.167, 10.477], [8.621, 6.763, 8.094], [3.534, 3.544, 3.206], [4.935, 5.85, 3.302], [6.36, 8.003, 6.305], [3.357, 1.453, 1.482], [4.148, 8.106, 10.3], [6.52, 9.046, 3.341], [0.722, 1.137, 1.458], [1.849, 9.635, 7.187], [9.431, 4.364, 6.373], [1.666, 4.606, 5.331], [1.084, 4.298, 8.103], [4.482, 5.151, 0.718], [3.852, 0.066, 9.887], [1.234, 1.243, 9.817], [8.036, 2.847, 3.693], [8.682, 1.311, 0.798], [4.381, 8.096, 4.59], [8.469, 8.864, 1.015], [6.25, 6.029, 9.488], [6.391, 7.153, 1.119], [4.146, 5.36, 5.724], [5.789, 1.937, 1.938], [2.144, 1.423, 3.979], [4.336, 10.222, 6.89], [7.515, 10.202, 6.027], [7.537, 6.64, 3.989], [9.654, 5.0, 3.665], [9.278, 3.675, 9.183], [1.036, 6.727, 0.412], [0.667, 6.66, 7.221], [3.066, 7.116, 2.304], [6.134, 0.811, 4.303], [3.689, 9.644, 1.816], [7.212, 2.179, 6.539]], "Zr": [[10.373, 5.437, 1.699], [5.344, 3.483, 6.281], [10.561, 8.33, 0.688], [8.144, 10.457, 10.297], [2.697, 8.769, 3.49], [4.365, 1.608, 3.452], [0.221, 0.668, 3.491], [3.051, 6.622, 0.263], [0.563, 8.263, 5.992], [5.522, 8.898, 1.574], [7.598, 2.841, 1.672], [2.233, 2.885, 8.896], [8.506, 8.39, 3.377], [5.208, 1.392, 10.731], [7.663, 7.158, 10.08], [8.05, 1.157, 4.973], [0.472, 10.569, 8.482], [5.734, 6.563, 5.026], [2.671, 0.494, 5.895], [7.675, 2.516, 8.506], [2.931, 5.51, 3.8], [9.968, 5.235, 7.998], [10.677, 3.708, 4.907], [2.58, 5.625, 7.21], [1.911, 2.927, 2.024], [8.197, 8.532, 7.061], [2.263, 10.653, 0.589], [10.255, 2.31, 10.598]]}}, "structure_relaxed_by_dft": {"cubic_cell_side_angstrom": 10.748, "positions_angstrom": {"Al": [[7.876, 4.801, 3.903], [5.764, 5.662, 1.799]], "Hf": [[5.001, 4.507, 9.507], [3.494, 9.135, 8.558], [5.57, 9.742, 5.29]], "O": [[7.18, 4.757, 2.204], [9.411, 8.076, 5.272], [10.132, 1.637, 5.208], [1.242, 9.905, 4.713], [10.093, 9.755, 10.073], [1.506, 4.965, 2.411], [6.28, 10.351, 0.598], [7.526, 8.947, 9.012], [9.386, 1.129, 8.969], [9.132, 10.439, 3.614], [3.119, 5.431, 9.332], [9.375, 6.429, 0.059], [3.959, 2.769, 9.969], [1.109, 9.418, 1.94], [1.82, 7.264, 4.664], [4.156, 2.02, 5.541], [10.01, 7.368, 2.475], [0.2, 2.774, 3.119], [3.396, 7.405, 7.605], [6.261, 3.906, 8.006], [10.026, 9.458, 7.3], [3.739, 3.794, 7.648], [1.72, 1.511, 7.376], [9.439, 3.761, 1.08], [6.715, 0.94, 9.269], [3.869, 10.439, 4.279], [6.592, 4.602, 5.157], [1.26, 3.501, 0.109], [1.742, 9.322, 9.738], [6.563, 3.175, 10.49], [8.641, 6.784, 8.116], [3.553, 3.538, 3.208], [4.944, 5.86, 3.296], [6.364, 8.008, 6.305], [3.362, 1.477, 1.45], [4.126, 8.112, 10.341], [6.503, 9.045, 3.344], [0.719, 1.144, 1.46], [1.854, 9.634, 7.2], [9.423, 4.37, 6.381], [1.661, 4.619, 5.322], [1.081, 4.302, 8.1], [4.5, 5.148, 0.716], [3.861, 0.057, 9.88], [1.238, 1.235, 9.824], [8.041, 2.854, 3.692], [8.692, 1.303, 0.808], [4.379, 8.093, 4.599], [8.47, 8.869, 1.017], [6.242, 6.05, 9.46], [6.409, 7.148, 1.118], [4.15, 5.362, 5.719], [5.806, 1.908, 1.932], [2.15, 1.409, 3.94], [4.333, 10.219, 6.897], [7.515, 10.205, 6.025], [7.543, 6.638, 3.997], [9.654, 4.994, 3.667], [9.285, 3.684, 9.184], [1.024, 6.728, 0.43], [0.672, 6.677, 7.235], [3.083, 7.138, 2.298], [6.129, 0.813, 4.307], [3.699, 9.692, 1.843], [7.228, 2.176, 6.539]], "Zr": [[10.373, 5.449, 1.701], [5.329, 3.483, 6.276], [10.564, 8.338, 0.697], [8.141, 10.461, 10.307], [2.702, 8.78, 3.499], [4.359, 1.587, 3.433], [0.22, 0.667, 3.491], [3.039, 6.602, 0.271], [0.559, 8.277, 5.993], [5.507, 8.887, 1.566], [7.603, 2.847, 1.664], [2.236, 2.892, 8.902], [8.501, 8.399, 3.383], [5.217, 1.39, 10.73], [7.664, 7.166, 10.073], [8.046, 1.158, 4.968], [0.461, 10.574, 8.491], [5.74, 6.566, 5.028], [2.676, 0.495, 5.904], [7.687, 2.522, 8.501], [2.937, 5.513, 3.797], [9.98, 5.244, 8.006], [10.672, 3.712, 4.917], [2.578, 5.628, 7.208], [1.913, 2.928, 2.037], [8.197, 8.542, 7.061], [2.267, 10.661, 0.586], [10.263, 2.311, 10.606]]}}, "run_times": ["melt and quench on the learned potential PET-MAD-S 1.6 (with VASP's single points, to correct its pressure), 6 runs (98 to 101 atoms): 5,197 to 9,145 s each on 4 vCPUs (AMD EPYC).", "r²SCAN+rVV10 relaxation in VASP, 6 runs (98 to 101 atoms): 273 to 505 s each on 16 vCPUs (AMD EPYC, Intel Xeon).", "r²SCAN response to a field in VASP, 4 runs (98 to 101 atoms): 923 to 2,390 s each on 16 vCPUs (AMD EPYC, Intel Xeon).", "r²SCAN+rVV10 force constants in VASP, 4 runs (98 to 101 atoms): 450 to 669 s each on 16 vCPUs (AMD EPYC).", "r²SCAN+rVV10 elastic constants in VASP, 6 runs (98 to 101 atoms): 580 to 1,474 s each on 16 vCPUs (AMD EPYC, Intel Xeon).", "HSE06 levels in VASP, 4 runs (98 to 101 atoms): 183 to 241 s each on 16 vCPUs (AMD EPYC, Intel Xeon).", "r²SCAN optical spectrum in VASP, 4 runs (98 to 101 atoms): 668 to 1,100 s each on 16 vCPUs (AMD EPYC)."]}